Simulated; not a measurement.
{"formula": "BaAg2GeSe2S2", "space_group": "C2", "property": "band gap under pressure", "method": {"name": "r²SCAN+rVV10, from cells of slightly less and more volume with the shape and atoms relaxed, at 0 K", "program": "dft", "known_error": "In our tests of r²SCAN on nine mostly stiff crystals without moments, the gap's dE/d ln V was on average 1.0 eV from the measured one and its dE/dP 7 meV per GPa, though a soft crystal's error per GPa can be many times that."}, "notes": ["The remaining notes are on the crystal's structure and ground state.", "r²SCAN+rVV10 puts Cu's and Ag's filled d levels too high, so such a compound's gap is typically 0.6 to 1.1 eV too narrow, and can close."], "values": {"gap_slope_with_pressure_meV_per_GPa": -38.7, "gap_slope_with_log_volume_eV": 1.58, "least_direct_gap_slope_with_log_volume_eV": 1.85, "hydrostatic_bulk_modulus_GPa": 40.8}, "structure": {"cell": {"a": 10.651, "b": 7.109, "c": 6.9, "beta": 130.51}, "sites": [["Ag", "4c", 0.1905, 0, 0.1749], ["Ba", "2a", 0, 0.4958, 0], ["Ge", "2b", 0, 0.0167, 0.5], ["Se", "4c", 0.1592, 0.8143, 0.4641], ["S", "4c", 0.16, 0.1948, 0.8474]], "relaxed_in": "r²SCAN+rVV10", "starting_structure": "a calculated one from the Open Quantum Materials Database"}, "ground_state": {"method": "r²SCAN+rVV10", "program": "dft", "energy_above_hull_meV_per_atom": 4, "band_gap_eV": 0.72, "magnetic_order": "none"}, "notes_on_the_results": {"notes": ["With 2% less and more volume (steps of 0.02 in ln V), and the shape and atoms relaxed, the pressure changes by +0.87 and −0.76 GPa, which is a bulk modulus of 40.8 GPa. Each 1% of volume changes a by 0.33%, b by 0.46% and c by 0.01%, and the angles too.", "The r²SCAN+rVV10 gap changes by −29 meV when squeezed and by +34 meV when stretched, so dE/d ln V is 1.58 eV and dE/dP is −38.7 meV per GPa.", "The least direct gap changes by −35 meV when squeezed and by +39 meV when stretched, so its dE/d ln V is 1.85 eV and its dE/dP is −45.4 meV per GPa."]}, "run_times": {"this_property": ["r²SCAN+rVV10 relaxation in a fixed cell, 9 runs (8 atoms, 192 k-points): from 11 s (1 step) to 24 s (5 steps) on 16 vCPUs (AMD EPYC), summing to 2.8 min.", "r²SCAN+rVV10 single point with band energies, 3 runs (8 atoms, 5×5×5 k-mesh, bands at 68 k-points): 11 to 12 s each on 16 vCPUs (AMD EPYC), summing to 34 s.", "Together these used 53 vCPU-minutes."]}}